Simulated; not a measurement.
{"series": "Core levels after a step on several surfaces: first OMe is adsorbed alone; and in this step it breaks at its O–C bond", "what_changes": "the surface", "about": "These values are gathered from the members' own records, and the series may have further members that aren't given here. A pair of members is compared in the methods that have both. The methods disagree on it if two put it in opposite orders, each by more than any stated margin, and it's otherwise too close to tell if one is within that margin. Signs are counted likewise. A percentage is null where the mean size is within the margin. Agreement between methods doesn't show that they're right.", "quantities": [{"quantity": "O 1s binding energy from the Fermi level, in eV", "methods_and_checks": ["Plane-wave PAW DFT in VASP 6.6.1, as the difference of total energies with and without a core hole, corrected on a surface for the hole's periodic images. Each functional takes the same structure, which r²SCAN+rVV10 in our DFT code relaxed, mostly from a learned potential's proposal. Each element's binding energies are tied to one measured line, so the functionals' agreement on their size shows little, and it's their changes between members that test them. The runs have a frozen core, and on our test molecules r²SCAN's 2p shifts of Al, Si, P and S were on average 6 to 7% larger than all-electron PySCF's, by up to 0.6 eV, and some metals' were off by as large a share or more. A small shift whose initial- and final-state parts nearly cancel can be off by a larger one. A member with unlike atoms of an element gives the sort that its note names. Unless the quantity names an element, that atom can be of another element from one member to the next, as the one that binds comes first. Outside metals each face has its own zero, its vacuum level, so a change of binding energy between faces includes that of their potentials, and spectra wouldn't show it as it stands. Members can differ in their site and coverage, and their own records have the known errors."], "members": [{"member": "bare Al(111)", "note": "1s of O, bonded to 3 Al of the surface; its sort is unchecked against measurements", "r²SCAN": 530.95, "RPBE": 530.87, "PBEsol": 531.09}, {"member": "bare Co(0001)", "note": "1s of O, bonded to 3 Co of the surface; its own record has a doubt", "r²SCAN": 529.12, "RPBE": 529.42, "PBEsol": 529.66}, {"member": "bare Ir(111)", "note": "1s of O, bonded to 3 Ir of the surface", "r²SCAN": 530.11, "RPBE": 530.26, "PBEsol": 530.48}, {"member": "bare Mo(110)", "note": "1s of O, bonded to 3 Mo of the surface", "r²SCAN": 530.27, "RPBE": 530.34, "PBEsol": 530.54}, {"member": "bare Pt(111)", "note": "1s of O, bonded to 3 Pt of the surface; its own record has a doubt", "r²SCAN": 529.84, "RPBE": 530.0, "PBEsol": 530.23}, {"member": "bare Rh(111)", "note": "1s of O, bonded to 3 Rh of the surface", "r²SCAN": 529.75, "RPBE": 529.89, "PBEsol": 530.12}, {"member": "bare Ru(0001)", "note": "1s of O, bonded to 3 Ru of the surface", "r²SCAN": 530.34, "RPBE": 530.45, "PBEsol": 530.66}], "agreement": {"margin": 0.1, "all methods": {"on_each_member's_sign": {"agree": 7, "disagree": 0}, "on_each_pair's_order": {"agree": 18, "disagree": 0, "too_close_to_tell": 3}}, "RPBE against r²SCAN": {"on_each_member's_sign": {"agree": 7, "disagree": 0}, "on_each_pair's_order": {"agree": 18, "disagree": 0, "too_close_to_tell": 3}, "mean_difference": 0.121, "mean_absolute_difference_as_percent_of_the_mean_size": 0.0, "mean_absolute_difference_in_changes_between_members_as_percent_of_their_mean_size": 19.2}, "PBEsol against r²SCAN": {"on_each_member's_sign": {"agree": 7, "disagree": 0}, "on_each_pair's_order": {"agree": 18, "disagree": 0, "too_close_to_tell": 3}, "mean_difference": 0.343, "mean_absolute_difference_as_percent_of_the_mean_size": 0.1, "mean_absolute_difference_in_changes_between_members_as_percent_of_their_mean_size": 21.0}}}, {"quantity": "C 1s binding energy from the Fermi level, in eV", "methods_and_checks": ["Plane-wave PAW DFT in VASP 6.6.1, as the difference of total energies with and without a core hole, corrected on a surface for the hole's periodic images. Each functional takes the same structure, which r²SCAN+rVV10 in our DFT code relaxed, mostly from a learned potential's proposal. Each element's binding energies are tied to one measured line, so the functionals' agreement on their size shows little, and it's their changes between members that test them. The runs have a frozen core, and on our test molecules r²SCAN's 2p shifts of Al, Si, P and S were on average 6 to 7% larger than all-electron PySCF's, by up to 0.6 eV, and some metals' were off by as large a share or more. A small shift whose initial- and final-state parts nearly cancel can be off by a larger one. A member with unlike atoms of an element gives the sort that its note names. Unless the quantity names an element, that atom can be of another element from one member to the next, as the one that binds comes first. Outside metals each face has its own zero, its vacuum level, so a change of binding energy between faces includes that of their potentials, and spectra wouldn't show it as it stands. Members can differ in their site and coverage, and their own records have the known errors."], "members": [{"member": "bare Al(111)", "note": "1s of C in CH3, bonded to 3 H, and to Al of the surface; its sort is unchecked against measurements", "r²SCAN": 283.32, "RPBE": 283.39, "PBEsol": 283.44}, {"member": "bare Co(0001)", "note": "1s of C in CH3, bonded to 3 H, and to 3 Co of the surface; its own record has a doubt", "r²SCAN": 283.55, "RPBE": 283.7, "PBEsol": 283.75}, {"member": "bare Ir(111)", "note": "1s of C in CH3, bonded to 3 H, and to Ir of the surface", "r²SCAN": 282.47, "RPBE": 282.6, "PBEsol": 282.6}, {"member": "bare Mo(110)", "note": "1s of C in CH3, bonded to 3 H, and to 3 Mo of the surface", "r²SCAN": 284.12, "RPBE": 284.18, "PBEsol": 284.23}, {"member": "bare Pt(111)", "note": "1s of C in CH3, bonded to 3 H, and to Pt of the surface; its own record has a doubt", "r²SCAN": 282.98, "RPBE": 283.07, "PBEsol": 283.05}, {"member": "bare Rh(111)", "note": "1s of C in CH3, bonded to 3 H, and to 2 Rh of the surface", "r²SCAN": 283.45, "RPBE": 283.53, "PBEsol": 283.56}, {"member": "bare Ru(0001)", "note": "1s of C in CH3, bonded to 3 H, and to 3 Ru of the surface", "r²SCAN": 284.1, "RPBE": 284.19, "PBEsol": 284.23}], "agreement": {"margin": 0.1, "all methods": {"on_each_member's_sign": {"agree": 7, "disagree": 0}, "on_each_pair's_order": {"agree": 19, "disagree": 0, "too_close_to_tell": 2}}, "RPBE against r²SCAN": {"on_each_member's_sign": {"agree": 7, "disagree": 0}, "on_each_pair's_order": {"agree": 19, "disagree": 0, "too_close_to_tell": 2}, "mean_difference": 0.0957, "mean_absolute_difference_as_percent_of_the_mean_size": 0.0, "mean_absolute_difference_in_changes_between_members_as_percent_of_their_mean_size": 5.4}, "PBEsol against r²SCAN": {"on_each_member's_sign": {"agree": 7, "disagree": 0}, "on_each_pair's_order": {"agree": 19, "disagree": 0, "too_close_to_tell": 2}, "mean_difference": 0.124, "mean_absolute_difference_as_percent_of_the_mean_size": 0.0, "mean_absolute_difference_in_changes_between_members_as_percent_of_their_mean_size": 6.1}}}, {"quantity": "shift from the substrate's own line, of a surface atom that the species has changed, in eV", "methods_and_checks": ["Plane-wave PAW DFT in VASP 6.6.1, as the difference of total energies with and without a core hole, corrected on a surface for the hole's periodic images. Each functional takes the same structure, which r²SCAN+rVV10 in our DFT code relaxed, mostly from a learned potential's proposal. Each element's binding energies are tied to one measured line, so the functionals' agreement on their size shows little, and it's their changes between members that test them. The runs have a frozen core, and on our test molecules r²SCAN's 2p shifts of Al, Si, P and S were on average 6 to 7% larger than all-electron PySCF's, by up to 0.6 eV, and some metals' were off by as large a share or more. A small shift whose initial- and final-state parts nearly cancel can be off by a larger one. A member with unlike atoms of an element gives the sort that its note names. Unless the quantity names an element, that atom can be of another element from one member to the next, as the one that binds comes first. Outside metals each face has its own zero, its vacuum level, so a change of binding energy between faces includes that of their potentials, and spectra wouldn't show it as it stands. Members can differ in their site and coverage, and their own records have the known errors."], "members": [{"member": "bare Al(111)", "note": "2p3/2 of surface Al bonded to 2 Al, and to O and C of the species; its sort is unchecked against measurements", "r²SCAN": 0.36, "RPBE": 0.39, "PBEsol": 0.38}, {"member": "bare Co(0001)", "note": "2p3/2 of surface Co bonded to 9 Co, and to O of the species; its own record has a doubt", "r²SCAN": 0.08, "RPBE": 0.05, "PBEsol": 0.04}, {"member": "bare Ir(111)", "note": "4f7/2 of surface Ir bonded to 9 Ir, and to O of the species", "r²SCAN": -0.23, "RPBE": -0.23, "PBEsol": -0.22}, {"member": "bare Mo(110)", "note": "3d5/2 of surface Mo bonded to 10 Mo, and to O of the species", "r²SCAN": 0.14, "RPBE": 0.1, "PBEsol": 0.1}, {"member": "bare Pt(111)", "note": "4f7/2 of surface Pt bonded to 9 Pt, and to O of the species; its own record has a doubt", "r²SCAN": 0.26, "RPBE": 0.2, "PBEsol": 0.19}, {"member": "bare Rh(111)", "note": "3d5/2 of surface Rh bonded to 9 Rh, and to O of the species", "r²SCAN": -0.12, "RPBE": -0.14, "PBEsol": -0.14}, {"member": "bare Ru(0001)", "note": "3d5/2 of surface Ru bonded to 9 Ru, and to O of the species", "r²SCAN": -0.01, "RPBE": -0.03, "PBEsol": -0.02}], "agreement": {"margin": 0.1, "all methods": {"on_each_member's_sign": {"agree": 4, "disagree": 0, "too_close_to_tell": 3}, "on_each_pair's_order": {"agree": 16, "disagree": 0, "too_close_to_tell": 5}}, "RPBE against r²SCAN": {"on_each_member's_sign": {"agree": 4, "disagree": 0, "too_close_to_tell": 3}, "on_each_pair's_order": {"agree": 16, "disagree": 0, "too_close_to_tell": 5}, "mean_difference": -0.02, "mean_absolute_difference_as_percent_of_the_mean_size": 16.7, "mean_absolute_difference_in_changes_between_members_as_percent_of_their_mean_size": 13.4}, "PBEsol against r²SCAN": {"on_each_member's_sign": {"agree": 4, "disagree": 0, "too_close_to_tell": 3}, "on_each_pair's_order": {"agree": 16, "disagree": 0, "too_close_to_tell": 5}, "mean_difference": -0.0214, "mean_absolute_difference_as_percent_of_the_mean_size": 17.5, "mean_absolute_difference_in_changes_between_members_as_percent_of_their_mean_size": 14.9}}}]}